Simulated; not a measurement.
{"formula": "Zn(VO)2(PO4)2", "space_group": "Fdd2", "property": "band gap and magnetic moments under pressure", "method": {"name": "r²SCAN+U (U = 1 eV on V), from cells of slightly less and more volume with the shape and atoms relaxed, at 0 K", "program": "dft", "known_error": "In our tests of r²SCAN on nine mostly stiff crystals without moments, the gap's dE/d ln V was on average 1.0 eV from the measured one and its dE/dP 7 meV per GPa, though a soft crystal's error per GPa can be many times that, and those tests say nothing of a magnet's slopes."}, "notes": ["The remaining notes are on the crystal's structure and ground state.", "r²SCAN+U can choose the wrong magnetic order, or give one to a crystal that really has none.", "A U can give moments to a compound with one d electron that really has none, as it does the metal SrVO₃, and VO₂, whose ions really pair."], "caution": "Some of these results are doubtful; see the notes after them.", "structure": {"cell": {"a": 11.126, "b": 15.916, "c": 7.129}, "sites": [["Zn", "8a", 0, 0, 0], ["V", "16b", 0.1091, 0.115, 0.6254], ["P", "16b", 0.0056, 0.2927, 0.5087], ["O", "16b", 0.0091, 0.4185, 1.0098], ["O", "16b", 0.0082, 0.1401, 0.8566], ["O", "16b", 0.0194, 0.339, 0.6935], ["O", "16b", 0.1136, 0.2339, 0.4686], ["O", "16b", 0.1103, 0.2625, 0.0299]], "relaxed_in": "r²SCAN+U (U = 1 eV on V)", "starting_structure": "a calculated one from the Alexandria database"}, "values": {"gap_slope_with_pressure_meV_per_GPa": -3.6, "gap_slope_with_log_volume_eV": 0.47, "least_direct_gap_slope_with_log_volume_eV": 0.46, "log_moment_slope_with_log_volume": 0.29, "hydrostatic_bulk_modulus_GPa": 129}, "ground_state": {"method": "r²SCAN+U", "program": "dft", "energy_above_hull_meV_per_atom": 54, "band_gap_eV": 1.59, "magnetic_order": "ferromagnetic", "kind_of_order_is_decided_in_this_method": false}, "notes_on_the_results": {"notes": ["With 2% less and more volume (steps of 0.02 in ln V), and the shape and atoms relaxed, in the same magnetic order, the pressure changes by +2.71 and −2.45 GPa, which is a bulk modulus of 129 GPa. Each 1% of volume changes a by 0.38%, b by 0.41% and c by 0.21%.", "The r²SCAN+U gap changes by −11 meV when squeezed and by +8 meV when stretched, so dE/d ln V is 0.47 eV and dE/dP is −3.6 meV per GPa.", "The gap stays direct, so the least direct gap has nearly the same slope.", "The integral of the spin density's size, which is 0.18 μB per atom, changes by −0.58% when squeezed and by +0.58% when stretched, so d ln m/d ln V is 0.29. The net moment doesn't change.", "Its elastic constants didn't settle whether the structure is mechanically stable, and these results are for it with its symmetry kept.", "A slope of under 1 eV in the volume is within the method's error, so even its sign is unsure.", "The remaining notes are on the crystal's structure and ground state.", "The magnetic order is undecided, since the lowest states are too close to rank with confidence."]}, "run_times": {"this_property": ["r²SCAN+U relaxation in a fixed cell, 8 runs (30 atoms, 135 k-points, spin-polarised): from 56 s (1 step) to 4.6 min (7 steps) on 16 vCPUs, summing to 24 min.", "r²SCAN+U single point with band energies, 3 runs (30 atoms, 135 k-points, bands at 46 k-points, spin-polarised): 29 s to 1.7 min each on 16 vCPUs, summing to 3.5 min.", "Together these used 7.4 vCPU-hours."]}}